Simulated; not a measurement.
{"formula": "Zr3Ni8Cu", "space_group": "R3m", "property": "optical response and colour of a metal", "method": {"name": "r²SCAN", "program": "dft", "known_error": "In our tests on 21 metals, its reflectance near 633 nm missed the measured one by 4 percentage points in the median, but by 19 to 28 in copper, TiN and AuAl₂, and in an earlier test by 38 in VN."}, "notes": ["The spectrum is that of independent particles, without local fields or spin–orbit coupling. The free electrons' damping isn't calculated, but taken as 0.1 eV. The transitions between bands are smeared by 0.1 eV, and their lifetimes, which would smooth peaks and dips, are left out.", "A reflectance is a flat surface's at normal incidence, and the colour is that of its mirror reflection in daylight. They and ε are means over polarisations. The film is free-standing and has that mean ε, and the sunlight is AM1.5G. The sphere is far smaller than the wavelength, and a value for a range is a mean over photon energy.", "The lowest plasmon is taken as the first energy at which ε₁ rises through zero with an ε₂ under 2, or under 5 if that zero is sharp. The strongest peak of energy loss can lie far higher. Over 8 eV ε₁ often grazes zero, so the plasmon can be many eV wide, and another zero could have counted. Its energy hasn't been tested against measurement."], "values": {"unscreened_plasma_energy_of_free_electrons_eV": 2.3, "least_unscreened_plasma_energy_over_polarisations_eV": 1.78, "polarisation_of_plasmon_and_onset": "across c", "lowest_plasmon_eV": 10.37, "interband_onset_eV": null, "reflectance_percent": {"450 nm": 56, "550 nm": 60, "633 nm": 63, "650 nm": 64}, "permittivity_at_633_nm": {"ε1": -7.2, "ε2": 25}, "interband_ε2": {"0.5 eV": 101, "0.75 eV": 64, "1 eV": 48, "1.25 eV": 52, "1.5 eV": 44, "2 eV": 25, "3 eV": 15, "5 eV": 9.3}, "plasmonic_quality_−ε1/ε2_at_633_nm": 0.29, "colour_CIELAB": {"L*": 82, "a*": 1, "b*": 4, "C*": 4}, "sunlight_absorbed_by_an_opaque_piece_percent": 36, "daylight_through_a_10_nm_film_percent": 20, "width_of_hyperbolic_range_eV": 0.0, "absorption_of_a_small_sphere_in_water_um2_per_um3": {"400 to 700 nm": 14, "700 to 1350 nm": 3.2}, "mean_interband_ε2_from_800_to_2500_nm": 58}, "structure": {"cell": {"a": 4.792, "c": 23.673}, "sites": [["Zr", "3a", 0, 0, 0], ["Zr", "3a", 0, 0, 0.1284], ["Zr", "3a", 0, 0, 0.5195], ["Ni", "3a", 0, 0, 0.3198], ["Ni", "3a", 0, 0, 0.82], ["Ni", "9b", 0.1666, 0.8334, 0.4035], ["Ni", "9b", 0.1687, 0.8313, 0.9037], ["Cu", "3a", 0, 0, 0.6386]], "relaxed_in": "r²SCAN", "starting_structure": "a calculated one from the Alexandria database"}, "ground_state": {"method": "r²SCAN", "program": "dft", "energy_above_hull_meV_per_atom": 26, "magnetic_order": "none"}, "notes_on_the_results": {"notes": ["The free electrons' plasma energy is 2.30 eV (2.5 across c and 1.8 along c). The plasmon is given for light polarised across c, where the crystal conducts best. That polarisation's ε₁ first rises through zero at 0.15 eV, but with an ε₂ of 349 that is too damped to count as a plasmon. The lowest zero that is sharp, or has little loss, is the plasmon at 10.37 eV.", "For light polarised across c, the ε₂ of the transitions between bands is already over 1 at 0.3 eV, the lowest energy that is looked at, so no onset is given. A clear window, in which it stays under 1 just above the plasmon, is looked for only where the plasmon lies under 5 eV.", "The absorption of a small sphere of it in water has no strong, clear peak between 0.5 and 5 eV, but rises to 58 μm² per μm³ by 5 eV. The sphere's plasmon needs ε₁ near −3.5 and a small ε₂.", "From 0.3 eV, the lowest energy that is looked at, to 0.43 eV, ε₁ is negative for one polarisation and positive for another, and that is the widest of several such stretches. But to count as hyperbolic it has to be larger in size than ε₂ in both, and no such range is 0.05 eV wide. Within that stretch it comes nearest at 0.36 eV, where ε is −25 + 155i across c and 33 + 195i along c."]}, "run_times": {"this_property": ["r²SCAN single point with independent-particle optics (12 atoms, 500 k-points, 206 bands, k·p interpolation between the k-points): 4.0 min on 4 vCPUs (AMD EPYC)."]}}